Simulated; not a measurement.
{"formula": "NaTlCl3", "space_group": "R3", "property": "band gap", "method": {"name": "HSE06, without phonons or spin–orbit coupling, but for the values that name the coupling", "program": "dft", "known_error": "In our tests on 150 semiconductors to which it gave 1 to 4 eV, HSE06 missed the measured gap by 0.3 eV on average, and was up to about 1 eV too narrow in ionic ones."}, "notes": ["HSE06's band edges were sought on its k-mesh, at points where the ground state's bands lie at or near their edges, and where its own levels pointed to a narrower gap. So a place that symmetry doesn't fix is usually taken from those bands, and is only rough.", "The change that spin–orbit coupling makes to the gap is from HSE06 made self-consistent with it.", "Coordinates of k are in the reciprocal axes of the conventional cell."], "structure": {"cell": {"a": 7.017, "c": 19.21}, "sites": [["Na", "3a", 0, 0, 0], ["Na", "3a", 0, 0, 0.4816], ["Tl", "3a", 0, 0, 0.1981], ["Tl", "3a", 0, 0, 0.6743], ["Cl", "9b", 0.0058, 0.3176, 0.7458], ["Cl", "9b", 0.0193, 0.6049, 0.2533]], "relaxed_in": "r²SCAN+rVV10", "starting_structure": "a calculated one from the Alexandria database"}, "values": {"band_gap_eV": 2.79, "gap_type": "indirect", "valence_top_at": "near k = (0.03, 0.29, 1.26)", "conduction_bottom_at": "zone-boundary point k = (0, 0, 1.5)", "least_direct_gap_eV": 2.89, "least_direct_gap_at": "zone-boundary point k = (0, 0, 1.5)", "band_gap_with_spin_orbit_eV": 2.79, "least_direct_gap_with_spin_orbit_eV": 2.9}, "ground_state": {"method": "r²SCAN+rVV10", "program": "dft", "energy_above_hull_meV_per_atom": 27, "band_gap_eV": 2.14, "band_gap_with_spin_orbit_eV": 2.14, "magnetic_order": "none"}, "run_times": {"this_property": ["HSE06 single point with band energies, 2 runs (10 atoms): 26 s (16 k-points, bands at 2 k-points) and 47 s (50 k-points, bands at 3 k-points) on 16 vCPUs (Intel Xeon).", "HSE06+SOC single point with band energies (10 atoms, 16 k-points, bands at 2 k-points): 2.5 min on 16 vCPUs (Intel Xeon).", "Together these used 59 vCPU-minutes."]}}